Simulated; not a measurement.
{"formula": "YAgIn5", "space_group": "P4/mmm", "property": "optical response and colour of a metal", "method": {"name": "r²SCAN", "program": "dft", "known_error": "In our tests on 21 metals, its reflectance near 633 nm missed the measured one by 4 percentage points in the median, but by 19 to 28 in copper, TiN and AuAl₂, and in an earlier test by 38 in VN."}, "notes": ["The spectrum is that of independent particles, without local fields or spin–orbit coupling. The free electrons' damping isn't calculated, but taken as 0.1 eV. The transitions between bands are smeared by 0.1 eV, and their lifetimes, which would smooth peaks and dips, are left out.", "A reflectance is a flat surface's at normal incidence, and the colour is that of its mirror reflection in daylight. They and ε are means over polarisations. The film is free-standing and has that mean ε, and the sunlight is AM1.5G. The sphere is far smaller than the wavelength, and a value for a range is a mean over photon energy.", "The lowest plasmon is taken as the first energy at which ε₁ rises through zero with an ε₂ under 2, or under 5 if that zero is sharp. The strongest peak of energy loss can lie far higher. Over 8 eV ε₁ often grazes zero, so the plasmon can be many eV wide, and another zero could have counted. Its energy hasn't been tested against measurement."], "structure": {"cell": {"a": 4.831, "c": 7.379}, "sites": [["Y", "1a", 0, 0, 0], ["Ag", "1b", 0, 0, 0.5], ["In", "1c", 0.5, 0.5, 0], ["In", "4i", 0, 0.5, 0.2906]], "relaxed_in": "r²SCAN", "starting_structure": "a calculated one from the Alexandria database"}, "values": {"unscreened_plasma_energy_of_free_electrons_eV": 5.83, "least_unscreened_plasma_energy_over_polarisations_eV": 4.9, "polarisation_of_plasmon_and_onset": "across c", "lowest_plasmon_eV": 11.66, "interband_onset_eV": null, "reflectance_percent": {"450 nm": 66, "550 nm": 69, "633 nm": 71, "650 nm": 71}, "permittivity_at_633_nm": {"ε1": -16, "ε2": 23}, "interband_ε2": {"0.5 eV": 89, "0.75 eV": 61, "1 eV": 40, "1.25 eV": 37, "1.5 eV": 30, "2 eV": 22, "3 eV": 13, "5 eV": 4.2}, "plasmonic_quality_−ε1/ε2_at_633_nm": 0.67, "colour_CIELAB": {"L*": 86, "a*": 1, "b*": 3, "C*": 3}, "sunlight_absorbed_by_an_opaque_piece_percent": 28, "daylight_through_a_10_nm_film_percent": 19, "width_of_hyperbolic_range_eV": 0.0, "absorption_of_a_small_sphere_in_water_um2_per_um3": {"400 to 700 nm": 13, "700 to 1350 nm": 3.4}, "mean_interband_ε2_from_800_to_2500_nm": 48}, "ground_state": {"method": "r²SCAN", "program": "dft", "energy_above_hull_meV_per_atom": 38, "magnetic_order": "none"}, "notes_on_the_results": {"notes": ["The free electrons' plasma energy is 5.83 eV (6.2 across c and 4.9 along c). The plasmon is given for light polarised across c, where the crystal conducts best. With the transitions between bands, the lowest plasmon lies at 11.66 eV, where that polarisation's ε₁ rises through zero and ε₂, with the free electrons' part, is 0.35.", "For light polarised across c, the ε₂ of the transitions between bands is already over 1 at 0.3 eV, the lowest energy that is looked at, so no onset is given. A clear window, in which it stays under 1 just above the plasmon, is looked for only where the plasmon lies under 5 eV.", "The absorption of a small sphere of it in water has no strong, clear peak between 0.5 and 5 eV, but rises to 95 μm² per μm³ by 5 eV. The sphere's plasmon needs ε₁ near −3.5 and a small ε₂."]}, "run_times": {"this_property": ["r²SCAN single point with independent-particle optics (7 atoms, 384 k-points, 192-point k-mesh for the optics, 103 bands, k·p interpolation between the k-points): 62 s on 4 vCPUs (AMD EPYC)."]}}